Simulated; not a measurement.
{"what": "The least recoil energy that knocks H off a surface, as in sputtering and in the ion step of plasma atomic layer etching", "surface": "Si(110), with one H on each top Si atom", "kick": "It's given to the H atom, 50° from the outward normal, towards one azimuth that was drawn at random from those with no atom straight ahead.", "series": "Other records change the material, its ending, the modifier, its coverage, the kicked atoms or the angle.", "method": "Born–Oppenheimer molecular dynamics in plane-wave PAW DFT, with r²SCAN in VASP, a cutoff of 400 eV and no dipole correction. It has a shifted 2×2 mesh, Gaussian smearing of 0.08 eV, whose free energy it follows, and the PAW files H and Si.", "search": "The kicked atoms are given one common velocity, and the rest start still, at 0 K. Velocity Verlet moves them on VASP's forces, with no thermostat and a time step that keeps each move under about 0.1 Å. As bonds stretch, the electrons are solved again from spin-polarised starts, and a lower state is taken. A trial near the threshold then goes back to about where that state became the lower. The energy that it still gains is added to the outward motion of the kicked atoms and their ligands. A trial ends once the leading atom has turned back, or has come clear, with whatever it carries, by 2.5 Å more than the covalent radii's sum and at least 4 Å, or by 0.8 Å less once it's over the whole slab and pulled by under 0.2 eV/Å. One that does neither in 1.6 ps or 700 steps, or that nears the slab's next image, counts as not leaving. One that is clear counts as leaving if it has energy to spare. That is its kinetic energy along the normal, less the binding that remains and the numerical drift of the total energy, of which a hot molecule, or one with atoms that weren't kicked, is charged only its rise's share. The binding comes from the slab and the fragment calculated apart, each neutral and as it stands. Kicks are tried until one that takes it off and one that doesn't lie within 6%. That assumes that a stronger kick never does less, which can fail where the atom runs into others or can take them with it. Where that seemed likely, a weaker kick was tried too.", "limits": "This is one site and one direction, and counts only the first flight. What leaves is taken to be neutral, and the electrons stay in their lowest state that was found. Their total spin is free to change, which a real flight may be too quick for, and would then cost more. There are no vibrations, which would spread the threshold, and no spin–orbit coupling, which would lower it for a heavy open-shell atom. It isn't the ion energy at which sputtering begins, since an ion passes on only part of its energy, and that has to be turned outwards.", "check_against_measurements": "Three thresholds in r²SCAN were checked against electron-beam damage. A threshold's largest part is the energy to free an atom, which was checked by 24 elements' cohesive energies, without zero-point or spin–orbit terms. In r²SCAN those are a mean of 0.36 eV (6%) off, and the differences between elements 0.51 eV (25%), of which 94% have the right sign. The three thresholds meet the marks that were set beforehand, but those differences miss theirs, of 20%, so a comparison between elemental solids is rough. Its bonds to other elements weren't checked.", "slab": "H₂₄Si₆₀, over 125 Å². The slab was cut from the bulk crystal, with 5 atomic layers and an H-capped back. The lowest layer and its H are held. Its lattice is r²SCAN+rVV10's, from our DFT code. Its free atoms were relaxed in r²SCAN in VASP, to a largest force of 0.02 eV/Å.", "threshold_in_r²SCAN": {"eV": 4.03, "between_eV": [3.918, 4.133], "found": "as the middle of those two kicks, to within 2.7%", "the_H_leaves_just_above_it_as": "H", "ratio_to_the_frozen_removal_energy": 1.15}, "the_kicked_atoms": {"about": "In r²SCAN, before the kick. Bonds are judged by distance, up to 1.25 times the covalent radii's sum, but none is counted between a compound's cations, and only one for an H on a non-metal. Bader's charges scatter by about 0.1 e between like atoms, and divide a bond between the host's own atoms unreliably.", "kicked_mass_Da": 1.0, "depth_of_the_H_under_the_highest_atom_Å": 0.0, "bonds_to_the_rest_Å": {"H–Si": [1.49]}, "Bader_charges_e": {"the_kicked_H": -0.61, "mean_of_the_atoms_that_hold_it": {"Si": 0.54}}, "the_slab's_gap_on_these_k_points_eV": 2.1}, "frozen_removal_energy": {"about": "The energy to take the kicked atoms far away with every atom frozen, theirs and the slab's, as single points on the r²SCAN structure. The slab and the free atoms are each neutral, and each the lowest that a few starting spins led to. The other methods start from r²SCAN's electronic states, and only rVV10 has long-range dispersion. Nothing relaxes, so it's more than a desorption energy.", "eV": {"r²SCAN": 3.49, "r²SCAN+rVV10": 3.5, "PBEsol": 3.49, "RPBE": 3.33, "HSE06": 3.48}, "the_methods": "agree that it costs energy", "spread_eV": 0.17, "spread_%_of_r²SCAN's": 4.9, "moments_in_r²SCAN_μB": {"free H": 1, "the slab that is left": 1.0}}, "trials_in_r²SCAN": [{"kick_eV": 3.918, "outcome": "the H turned back", "after_fs": 70, "steps_calculated": 81, "highest_rise_Å": 1.26, "gained_by_changes_of_spin_state_eV": 0.02, "drift_of_the_total_energy_%_of_the_kick": -0.6}, {"kick_eV": 4.133, "outcome": "H leaves", "after_fs": 96, "steps_calculated": 124, "highest_rise_Å": 2.7, "kinetic_energy_along_the_normal_eV": 0.0, "binding_that_remains_eV": 0.02, "spare_eV": 0.01, "gained_by_changes_of_spin_state_eV": 0.03, "drift_of_the_total_energy_%_of_the_kick": -0.6}, {"kick_eV": 4.36, "outcome": "H leaves", "after_fs": 60, "steps_calculated": 94, "highest_rise_Å": 2.87, "kinetic_energy_along_the_normal_eV": 0.05, "binding_that_remains_eV": 0.01, "spare_eV": 0.06, "gained_by_changes_of_spin_state_eV": 0.03, "drift_of_the_total_energy_%_of_the_kick": -0.5}, {"kick_eV": 4.66, "outcome": "H leaves", "after_fs": 46, "steps_calculated": 84, "highest_rise_Å": 3.01, "kinetic_energy_along_the_normal_eV": 0.12, "binding_that_remains_eV": 0.01, "spare_eV": 0.13, "gained_by_changes_of_spin_state_eV": 0.04, "drift_of_the_total_energy_%_of_the_kick": -0.4}, {"kick_eV": 5.976, "outcome": "H leaves", "after_fs": 24, "steps_calculated": 65, "highest_rise_Å": 2.91, "kinetic_energy_along_the_normal_eV": 0.54, "binding_that_remains_eV": 0.01, "spare_eV": 0.54, "gained_by_changes_of_spin_state_eV": 0.02, "drift_of_the_total_energy_%_of_the_kick": -0.2}, {"kick_eV": 8.07, "outcome": "H leaves", "after_fs": 18, "steps_calculated": 62, "highest_rise_Å": 3.12, "kinetic_energy_along_the_normal_eV": 1.33, "binding_that_remains_eV": 0.01, "spare_eV": 1.33, "gained_by_changes_of_spin_state_eV": 0.03, "drift_of_the_total_energy_%_of_the_kick": -0.1}], "the_slowest_flight_that_left": {"about": "In r²SCAN, after the kick of 4.133 eV. The rise, the kinetic energy and the pull are along the normal, for the centre of mass of the kicked atoms with any ligands that hung on them, less any that have broken away. Their moment is that within the PAW spheres, which hold only part of it.", "columns": ["fs", "rise_Å", "kinetic_energy_eV", "the_cell's_potential_energy_eV", "pull_back_eV_per_Å", "moment_μB"], "rows": [[3.42, 0.54, 0.77, 1.41, 2.38, 0.0], [10.81, 1.01, 0.06, 3.19, 0.38, 0.33], [30.18, 1.51, 0.04, 3.49, 0.01, 0.37], [50.49, 2.0, 0.02, 3.5, 0.02, 0.38], [79.04, 2.5, 0.01, 3.5, 0.03, 0.38]], "hardest_pull_eV_per_Å": 2.42, "at_a_rise_of_Å": 0.49, "as_H_comes_clear": {"angle_from_the_normal_deg": 85, "kinetic_energy_of_its_sideways_motion_eV": 0.54, "kinetic_energy_of_the_slab_eV": 0.05, "largest_move_of_an_atom_of_the_slab_Å": 0.09}}, "least_energy_of_a_particle_that_could_give_the_kick": {"about": "By the kinematics of one elastic head-on collision, from the r²SCAN threshold. They hold only for one direct hit from behind the atom, as by an electron that has crossed a thin foil, and aren't thresholds for a plasma's ions.", "an_ion_eV": {"He": 6.26, "Ne": 22.2, "Ar": 41.9, "Kr": 85.7, "Xe": 133.0}, "an_electron_keV": 1.85}, "tests_of_the_method": {"The frozen removal energy in r²SCAN on a Γ-centred 3×3 mesh": {"eV": 3.49, "difference_eV": 0.0, "difference_%": 0.0}}, "structure": {"about": "In Å, with atoms counted from 0.", "cell": [[11.531, 0.0, 0.0], [0.0, 10.872, 0.0], [0.0, 0.0, 24.1]], "symbols": ["Si", "Si", "Si", "Si", "Si", "Si", "Si", "Si", "Si", "Si", "Si", "Si", "Si", "Si", "Si", "Si", "Si", "Si", "Si", "Si", "Si", "Si", "Si", "Si", "Si", "Si", "Si", "Si", "Si", "Si", "Si", "Si", "Si", "Si", "Si", "Si", "Si", "Si", "Si", "Si", "Si", "Si", "Si", "Si", "Si", "Si", "Si", "Si", "Si", "Si", "Si", "Si", "Si", "Si", "Si", "Si", "Si", "Si", "Si", "Si", "H", "H", "H", "H", "H", "H", "H", "H", "H", "H", "H", "H", "H", "H", "H", "H", "H", "H", "H", "H", "H", "H", "H", "H"], "positions": [[9.609, 4.077, 3.214], [9.609, 9.513, 3.214], [1.922, 4.077, 3.214], [1.922, 9.513, 3.214], [5.766, 4.077, 3.214], [5.766, 9.513, 3.214], [7.687, 0.0, 3.214], [7.687, 5.436, 3.214], [0.0, 0.0, 3.214], [0.0, 5.436, 3.214], [3.844, 0.0, 3.214], [3.844, 5.436, 3.214], [0.001, 6.794, 5.128], [0.0, 1.359, 5.127], [3.844, 6.794, 5.128], [3.844, 1.359, 5.128], [7.688, 6.794, 5.128], [7.688, 1.359, 5.128], [9.609, 2.718, 5.128], [9.609, 8.153, 5.128], [1.922, 2.717, 5.128], [1.923, 8.153, 5.128], [5.766, 2.718, 5.128], [5.766, 8.153, 5.128], [1.923, 9.512, 7.046], [1.923, 4.076, 7.047], [5.767, 9.512, 7.047], [5.766, 4.077, 7.047], [9.61, 9.513, 7.047], [9.61, 4.076, 7.048], [0.001, 5.435, 7.048], [0.001, -0.001, 7.044], [3.844, 5.435, 7.048], [3.844, -0.001, 7.047], [7.688, 5.435, 7.048], [7.689, 0.0, 7.048], [3.846, 1.358, 8.967], [3.844, 6.794, 8.967], [7.689, 1.359, 8.968], [7.689, 6.794, 8.968], [0.002, 1.357, 8.964], [0.001, 6.795, 8.968], [1.923, 8.155, 8.966], [1.924, 2.716, 8.966], [5.766, 8.153, 8.967], [5.767, 2.718, 8.967], [9.61, 8.154, 8.967], [9.612, 2.717, 8.968], [5.766, 4.085, 10.877], [5.766, 9.521, 10.877], [9.611, 4.085, 10.879], [9.61, 9.522, 10.879], [1.924, 4.083, 10.876], [1.923, 9.522, 10.877], [3.845, 10.863, 10.878], [3.845, 5.427, 10.878], [7.688, 10.863, 10.879], [7.689, 5.426, 10.879], [0.001, 10.864, 10.876], [0.003, 5.427, 10.878], [9.609, 3.203, 2.0], [9.609, 8.639, 2.0], [1.922, 3.203, 2.0], [1.922, 8.639, 2.0], [5.766, 3.203, 2.0], [5.766, 8.639, 2.0], [7.687, 0.874, 2.0], [7.687, 6.31, 2.0], [0.0, 0.874, 2.0], [0.0, 6.31, 2.0], [3.844, 0.874, 2.0], [3.844, 6.31, 2.0], [5.766, 3.211, 12.088], [5.766, 8.648, 12.089], [9.612, 3.214, 12.092], [9.613, 8.65, 12.092], [1.924, 3.212, 12.089], [1.923, 8.648, 12.088], [3.846, 0.864, 12.091], [3.841, 6.298, 12.091], [7.686, 0.863, 12.092], [7.69, 6.296, 12.093], [0.001, 0.872, 12.083], [0.005, 6.297, 12.092]], "held_atoms": [0, 1, 2, 3, 4, 5, 6, 7, 8, 9, 10, 11, 60, 61, 62, 63, 64, 65, 66, 67, 68, 69, 70, 71], "kicked_atoms": [72], "direction_of_the_kick": [0.765, 0.029, 0.643], "moves_of_over_0.2_Å_by_the_end_of_the_trial_at_4.133_eV": {"H 72": [9.37, 4.91, 2.7]}}, "run_times": ["r²SCAN relaxation in VASP (84 atoms): 414 s on 32 vCPUs (AMD EPYC).", "single point in VASP (r²SCAN), 9 runs (83 to 84 atoms): 140 to 537 s each on 32 vCPUs (AMD EPYC, Intel Xeon).", "single points of a free atom or molecule in VASP, in several spin states (r²SCAN) (1 atoms): 19 s on 16 vCPUs (Intel Xeon).", "a leg of a r²SCAN trajectory in VASP, 11 runs (84 atoms): 276 to 4,714 s each on 32 vCPUs (AMD EPYC, Intel Xeon).", "single points in VASP (r²SCAN, r²SCAN+rVV10, PBEsol, RPBE), 2 runs (83 to 84 atoms): 130 to 290 s each on 32 vCPUs (AMD EPYC, Intel Xeon).", "single points of a free atom or molecule in VASP, in several spin states (r²SCAN, r²SCAN+rVV10, PBEsol, RPBE) (1 atoms): 44 s on 16 vCPUs (Intel Xeon).", "r²SCAN single point in VASP, with Bader's charges by critic2 (84 atoms): 104 s on 32 vCPUs (AMD EPYC).", "single points in VASP (r²SCAN, HSE06), 2 runs (83 to 84 atoms): 703 to 1,343 s each on 32 vCPUs (AMD EPYC, Intel Xeon).", "single points of a free atom or molecule in VASP, in several spin states (r²SCAN, HSE06) (1 atoms): 64 s on 16 vCPUs (AMD EPYC)."]}